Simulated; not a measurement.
{"material": "amorphous Si₅₇C₃₁N₁₂ at 2.736 g/cm³", "nominal_atomic_percent": {"C": 31.0, "N": 12.0, "Si": 57.0}, "how_its_cells_were_made": "Learned potentials (NEPs) cooled 6 melts of about 100 atoms (starting temperature 3800 to 4200 K) at 8.3 to 130 K/ps, at the stated density. Of several coolings of each, the amorphous one of lowest energy was annealed by the learned potential PET-MAD. The amorphous ones were 2 from NEP89 and 4 from the NEP fitted to PBEsol. VASP, in r²SCAN+rVV10 without spin, then relaxed each glass's atoms at 0 K. Springs hindered gas molecules from forming while it was hot. The density is an input. So fast a quench leaves far more dangling bonds than a real film has, and the composition may really crystallise or unmix.", "cell": "Number 2 of 6. One cell's values scatter about the glass's.", "atoms_in_the_cell": {"C": 31, "N": 12, "Si": 57}, "structure": {"method": "A learned potential's quench, last relaxed in r²SCAN+rVV10 by our DFT code.", "cubic_cell_side_angstrom": 10.913, "positions_angstrom": {"C": [[2.68, 0.53, 7.31], [5.1, 10.47, 8.84], [4.78, 0.12, 0.98], [0.72, 7.89, 0.03], [8.99, 6.6, 3.42], [0.77, 2.15, 3.85], [8.56, 7.91, 0.52], [2.22, 9.8, 5.14], [3.94, 5.5, 2.71], [0.74, 9.03, 8.18], [0.93, 5.66, 2.24], [1.19, 5.89, 7.65], [2.26, 6.56, 5.01], [6.32, 7.6, 2.52], [3.34, 2.15, 9.8], [7.82, 4.95, 5.89], [9.58, 7.05, 8.66], [2.68, 5.14, 10.68], [2.22, 10.68, 10.33], [10.47, 5.17, 10.53], [8.56, 9.66, 7.25], [7.55, 5.07, 1.03], [10.78, 4.77, 4.98], [9.47, 3.9, 7.84], [6.15, 2.19, 9.98], [10.08, 7.53, 5.78], [3.11, 8.07, 1.34], [9.36, 3.83, 2.37], [9.16, 2.4, 10.65], [1.08, 2.42, 0.9], [9.19, 2.21, 4.94]], "N": [[3.27, 8.47, 7.13], [1.94, 10.74, 2.32], [7.03, 2.05, 1.8], [0.58, 8.39, 3.13], [10.54, 10.66, 4.16], [0.57, 1.9, 8.8], [1.78, 3.2, 6.41], [4.49, 3.29, 1.34], [6.36, 4.03, 3.56], [7.51, 10.75, 0.09], [4.45, 8.22, 4.17], [10.35, 10.57, 0.14]], "Si": [[4.64, 1.97, 0.2], [3.98, 1.74, 3.75], [3.11, 8.14, 5.23], [0.59, 6.26, 5.86], [3.64, 0.16, 5.67], [8.35, 6.64, 5.25], [1.24, 7.53, 1.8], [1.14, 9.94, 3.64], [7.01, 10.69, 4.15], [3.45, 3.95, 9.26], [8.88, 9.8, 0.83], [4.29, 5.57, 6.17], [7.72, 6.98, 8.41], [9.07, 10.07, 3.29], [5.81, 0.85, 2.48], [6.4, 0.87, 8.74], [5.9, 3.95, 9.19], [3.03, 10.1, 1.08], [7.18, 8.53, 6.72], [4.91, 9.45, 7.2], [7.5, 1.63, 5.6], [1.89, 9.81, 6.97], [9.98, 8.46, 7.45], [3.44, 0.44, 9.01], [6.11, 5.59, 10.88], [1.26, 1.72, 7.16], [10.75, 1.15, 5.18], [9.41, 3.88, 5.87], [5.91, 10.0, 10.69], [9.15, 4.18, 0.48], [7.85, 6.81, 1.95], [2.04, 7.54, 8.25], [0.7, 9.63, 10.13], [10.32, 1.38, 0.86], [6.32, 3.99, 5.3], [2.49, 7.12, 10.55], [6.88, 7.79, 10.43], [9.95, 8.09, 3.96], [1.65, 1.63, 10.24], [2.3, 5.41, 3.56], [7.68, 4.74, 7.78], [4.09, 4.96, 0.94], [4.72, 3.82, 3.05], [8.35, 0.55, 7.57], [9.94, 2.28, 3.12], [1.92, 1.6, 2.53], [7.47, 3.71, 2.32], [10.22, 5.24, 3.23], [10.01, 7.08, 10.49], [10.49, 5.38, 8.6], [4.5, 7.32, 2.6], [1.07, 4.55, 0.65], [6.18, 8.46, 4.1], [2.52, 4.54, 7.27], [7.54, 1.62, 0.19], [9.73, 2.27, 8.82], [1.34, 3.63, 4.75]]}}, "density": {"method": "It's an input.", "g_per_cm3": 2.74}, "pressure": {"method": "The static pressure at that density, in r²SCAN+rVV10 by our DFT code.", "known_error": "It was within 1.5 GPa of VASP's in 19 films. It depends on the quench, and isn't a prediction of a deposited film's stress.", "gpa": -5.7}, "thermal_conductivity": {"method": "Calculated by the harmonic theory of Allen and Feldman, in r²SCAN+rVV10 without spin, by our plane-wave PAW DFT code. That relaxed the cell's atoms again at its volume, to 0.003 eV/Å, and found its force constants by perturbation theory, at 500 eV and the k-point (¼, ¼, ¼). They were interpolated to 4×4×4 wavevectors, with the long-ranged forces of the Born charges. A mode's diffusivity sums its couplings to the others by the heat flux, and we gave that sum's delta function a Gaussian's standard deviation of 1.6 meV, which is four spacings of the lower half of the modes. The modes have Bose–Einstein statistics, and the structure is frozen at every temperature. Anharmonicity, the long free paths of sound waves, any electrons' heat and a film's interfaces are left out.", "known_error": "It failed its check, and can read far too low. For 17 films of silicon nitride, silicon and carbon at room temperature, it gave a median 0.7 of the measured value, and 0.4 to 1.0 for eight in ten. It told them apart no better than one constant does. Hydrogenated silicon came out at a third of the measured value, and a bulk diamond-like carbon at under a tenth. Three carbon films read 0.8 to 1.5 at room temperature, and 0.4 to 0.9 at 100 K.", "cautions": ["Some of these results are doubtful; see the notes after them."], "at_300_k_w_per_m_k": 1.14, "along_x_y_and_z_at_300_k_w_per_m_k": [1.1, 1.18, 1.14], "by_temperature_w_per_m_k": {"100 K": 0.486, "150 K": 0.749, "200 K": 0.931, "250 K": 1.05, "300 K": 1.14, "400 K": 1.24, "500 K": 1.3, "600 K": 1.34}, "notes_on_the_results": {"cautions": ["In this cell, halving or doubling the Gaussian changes the value at 300 K by 11%.", "In this cell, halving or doubling the Gaussian changes the value at 100 K by 22%."]}}, "dielectric_response": {"method": "Perturbation theory in r²SCAN+rVV10 by our DFT code, on a shifted 2×2×2 mesh, with the ions' part from the harmonic modes at Γ. One soft mode can dominate that part in a cell.", "known_error": "These weren't checked against measurements, and defect levels in a quenched cell's gap can inflate them. In 16 cells the electronic constant was a median 7% above that of a method in VASP, and the static one 11%.", "electronic_dielectric_constant": 9.21, "static_dielectric_constant": 13.5, "mean_born_charges_e": {"C": -2.88, "N": -3.26, "Si": 2.25}}, "run_times": ["r²SCAN+rVV10 relaxation, perturbation theory with a field and Allen–Feldman sums in our DFT code (100 atoms): 584 s on 16 vCPUs (AMD EPYC)."]}